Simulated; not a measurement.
{"formula": "Tl2CuMnCl6", "space_group": "I4/m", "property": "band gap", "method": {"name": "HSE06, without phonons or spin–orbit coupling, but for the values that name the coupling", "program": "dft", "known_error": "In our tests on 44 magnetic insulators of 3d metals, HSE06 missed the measured gap, mostly an edge of absorption, by 0.7 eV on average, and was usually too wide."}, "notes": ["The least direct gap is taken within one spin.", "HSE06's band edges were sought on its k-mesh, at points where the ground state's bands lie at or near their edges, and where its own levels pointed to a narrower gap. So a place that symmetry doesn't fix is usually taken from those bands, and is only rough.", "HSE06 can hold up moments and open a false gap in a compound that is really a metal, as many with one d electron or a mixed valence are.", "That is with the moments along c, and is only an estimate, since a magnet's band edges may be other states in the two methods.", "Coordinates of k are in the reciprocal axes of the conventional cell.", "The remaining notes are on the crystal's structure and ground state.", "r²SCAN binds monovalent Cu in halides too weakly against divalent Cu and the metal, by 0.3 to 0.5 eV for each Cu atom in our tests against measurement. So it makes the real CuCl, CuBr and CuI unstable, and halides with less Cu too stable.", "r²SCAN+U can choose the wrong magnetic order, or give one to a crystal that really has none."], "structure": {"cell": {"a": 6.768, "c": 10.655}, "sites": [["Tl", "4d", 0, 0.5, 0.25], ["Cu", "2a", 0, 0, 0], ["Mn", "2b", 0, 0, 0.5], ["Cl", "4e", 0, 0, 0.2719], ["Cl", "8h", 0.1952, 0.2792, 0]], "relaxed_in": "r²SCAN+U (U = 1.7 eV on Mn)", "starting_structure": "a calculated one from the Alexandria database"}, "values": {"band_gap_eV": 1.61, "gap_type": "indirect", "valence_top_at": "Γ", "conduction_bottom_at": "zone-boundary point k = (0.5, 0, 0.5)", "least_direct_gap_eV": 1.81, "least_direct_gap_at": "near k = (0.44, 0, 0)", "band_gap_with_spin_orbit_eV": 1.61, "sizes_of_the_largest_moments_within_atomic_spheres_μB": {"Mn": 4.38, "Cu": 0.6}}, "ground_state": {"method": "r²SCAN+U", "program": "dft", "energy_above_hull_meV_per_atom": 11, "band_gap_eV": 0.35, "band_gap_with_spin_orbit_eV": 0.35, "magnetic_order": "ferrimagnetic"}, "notes_on_the_results": {"notes": ["Both edges belong to the majority spin.", "Spin–orbit coupling doesn't change the gap in r²SCAN+U on this structure, and so is taken not to change HSE06's.", "The coupling changes the ground state's gap by at most a third, and on average narrows its direct gaps by under a third of the least one, so the bands are taken not to be inverted by it.", "The remaining notes are on the crystal's structure and ground state.", "The crystal's relaxation began in space group C2/m with 10 atoms in the primitive cell, and ended within 0.03 Å of the higher symmetry of space group I4/m.", "The gap depends on the magnetic order: on the k-points of the final runs in r²SCAN+U, an order with opposed spins at +2.1 meV per Mn has a gap about 0.3 eV wider than the given order's."]}, "run_times": {"this_property": ["HSE06 single point with band energies (10 atoms, 3×3×3 k-mesh, bands at 10 k-points, spin-polarised): 53 s on 16 vCPUs (Intel Xeon)."]}}